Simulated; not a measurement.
{"formula": "Ni2Co3Te3O16", "space_group": "Cm", "property": "refractive index and optical absorption", "method": {"name": "r²SCAN+U by independent particles, moved to HSE06's gap, without excitons, local fields, phonons or spin–orbit coupling", "program": "dft", "known_error": "We have no test on magnets, and in our tests on 54 other crystals with direct gaps over 1.2 eV, it missed the refractive index measured below the gap by 3% on average."}, "notes": ["Spin–orbit coupling, which is left out, may change the gap and this spectrum.", "HSE06 can hold up moments and open a false gap in a compound that is really a metal, as many with one d electron or a mixed valence are.", "The onsets share the error of HSE06's gap. In our tests on 44 magnetic insulators of 3d metals, HSE06 missed the measured gap, mostly an edge of absorption, by 0.7 eV on average, and was usually too wide.", "Coordinates of k are in the reciprocal axes of the conventional cell.", "The remaining notes are on the crystal's structure and ground state.", "In our tests on oxides, the gap in r²SCAN with a U missed measured ones by 0.5 eV on average, and was about as often too wide as too narrow.", "r²SCAN+U can choose the wrong magnetic order, or give one to a crystal that really has none."], "caution": "Some of these results are doubtful; see the notes after them.", "values": {"refractive_index_at_long_wavelengths": 2.37, "electronic_permittivity": 5.61, "refractive_index_at_589_nm": 2.77, "refractive_index_at_589_nm_by_polarisation": {"along c": 2.35, "along a": 2.81, "along b": 3.11}, "birefringence_at_long_wavelengths": 0.285, "birefringence_at_589_nm": 0.755, "abbe_number": null, "onset_of_direct_absorption_at_1_per_μm_eV": 1.49, "onset_above_band_gap_eV": 0.29, "onset_of_direct_absorption_at_10_per_μm_eV": 2.17, "direct_absorption_at_589_nm_per_μm": 7.9, "efficiency_of_an_ideal_solar_cell_0.5_μm_thick_by_direct_absorption_percent": 23.6}, "structure": {"cell": {"a": 10.228, "b": 5.91, "c": 9.033, "beta": 90.56}, "sites": [["Ni", "2a", 0, 0, 0], ["Ni", "2a", 0.323, 0, 0.5148], ["Co", "2a", 0.4827, 0, 0.227], ["Co", "4b", 0.065, 0.2487, 0.7269], ["Te", "2a", 0.8153, 0, 0.7287], ["Te", "4b", 0.2332, 0.2489, 0.2321], ["O", "2a", 0.1289, 0, 0.8317], ["O", "2a", 0.1639, 0, 0.3572], ["O", "2a", 0.3037, 0, 0.1091], ["O", "2a", 0.4927, 0, 0.6306], ["O", "2a", 0.6487, 0, 0.8363], ["O", "2a", 0.6591, 0, 0.3463], ["O", "2a", 0.8134, 0, 0.1174], ["O", "2a", 0.9818, 0, 0.6167], ["O", "4b", 0.0784, 0.2531, 0.1202], ["O", "4b", 0.2268, 0.2594, 0.6227], ["O", "4b", 0.3825, 0.2302, 0.3533], ["O", "4b", 0.4145, 0.2774, 0.8463]], "relaxed_in": "r²SCAN+U (U = 2.4 eV on Ni and 2.3 eV on Co)", "starting_structure": "a calculated one from the Alexandria database"}, "ground_state": {"method": "r²SCAN+U", "program": "dft", "energy_above_hull_meV_per_atom": 160, "magnetic_order": "ferrimagnetic"}, "notes_on_the_results": {"notes": ["Every transition is moved up by 0.92 eV, which makes the least direct gap 1.42 eV, as in HSE06. The band gap in HSE06 is 1.20 eV, and without a phonon or the flip of a spin nothing is absorbed between the two.", "The transition across r²SCAN+U's least direct gap, at the zone-boundary point k = (1, 0, −0.5), is weak: its Kane energy 2|p|²/m is 0.02 eV, as a mean over polarisations. No transition at that point up to 3.0 eV higher has a mean Kane energy of 1 eV.", "Some polarisation reaches 1 per μm at 1.45 eV, and at 1.56 eV all of them do, a spread of 0.11 eV. The first polarisation lies along b and the last at 16° from a, 90° apart.", "Up to 8 eV, the mean ε₂, smoothed by 0.1 eV, has peaks of 3.2 at 2.3 eV, 3.1 at 2.9 eV, 3.1 at 3.7 eV and 3.6 at 6.1 eV.", "Light of 589 nm lies above the direct gap, so the index there is the real part of a complex one, which we haven't tested and which can change fast with the wavelength. The mean index doesn't rise from 656 nm to 486, where it is 2.69 and 2.62, so it has no Abbe number.", "Sunlight (AM1.5G) offers 40.1 mA/cm² above the band gap of 1.20 eV, of which a film 500 nm thick on a mirror, with no reflection at its front, absorbs 28.7 by direct transitions. With only the radiative loss of a perfect absorber with that gap, a film's efficiency would be 23.6%. That is as uncertain as the absorption near the edge.", "The shift exceeds the gap that it corrects, so the strength of the absorption near the edge is uncertain. Where that absorption is strong, the index is uncertain too, even at long wavelengths. In a magnet one shift for all transitions is crude, and those within an ion's own shell, which colour many such crystals, are missing. If p, d or f levels of Te form a band edge, spin–orbit coupling mixes them, which can brighten a weak or forbidden transition, though not one that parity forbids, and can shrink the spread between polarisations.", "The remaining notes are on the crystal's structure and ground state.", "The crystal's relaxation began in space group P1 with 24 atoms in the primitive cell, and ended within 0.03 Å of the higher symmetry of space group Cm.", "In rougher runs, whose k-points may differ, another magnetic order lies only 2.1 meV per Ni or Co atom above the one that is given, and has a gap in r²SCAN+U that is about 0.3 eV wider."]}, "run_times": {"this_property": ["HSE06 single point with band energies (24 atoms, 24 k-points, bands at 3 k-points, spin-polarised): 1.8 min on 16 vCPUs (AMD EPYC).", "r²SCAN+U single point with independent-particle optics (24 atoms, 128 k-points, 32-point k-mesh for the optics, 207 bands, k·p interpolation between the k-points, spin-polarised): 1.8 min on 16 vCPUs (AMD EPYC).", "r²SCAN+U single point with independent-particle optics (24 atoms, 128 k-points, 1 k-point for the optics, 55 empty bands, spin-polarised): 4.2 min on 16 vCPUs (Intel Xeon).", "Together these used 2.1 vCPU-hours."]}}